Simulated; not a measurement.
{"fragment": "TiF", "formula": "TiF", "covered_by": "C*, 15 in the cell, or 10.7 a nm²", "face": "Al₃Ti(110)", "about": "Part of a network of reactions for the thermal atomic layer deposition of Al3Ti on itself. The slab was cut from the crystal at rev-vdW-DF2's lattice (a = 3.833, c = 8.610 Å), and is 8.1 Å thick, with its lowest 57% of atoms held and Al outermost. In rev-vdW-DF2 it had the lowest surface energy of 23 endings of 9 low-index faces that aren't polar, each in its smallest cell, at chemical potentials midway between those of the film's equilibria with its two neighbouring solids. In rev-vdW-DF2's tests of this slab with Cl, CO and an adatom, a finer k-mesh than the energies' moved an energy of adsorption by up to 0.03 eV (1.9%), a wider cell (where the site was the same) by 0.007 eV (0.5%), and more held layers by 0.07 eV (4.5%), where the percentages are of those energies' mean size.", "method": "Plane-wave PAW DFT in our DFT code. rev-vdW-DF2 made the structures and vibrations, from starts that learned potentials proposed, and r²SCAN+rVV10, optB88-vdW and RPBE are single points on those structures. optB88-vdW is close kin to rev-vdW-DF2, so their agreement shows little. RPBE has no dispersion, so it binds large fragments too weakly, to the slab and to each other. A star marks what is adsorbed. Energies are electronic, with no zero-point energy unless they say so. PET-MAD ran with D3 dispersion. The slab is Al66Ti18, with its lowest 48 atoms held, in a cell of 1.40 nm² by 25 Å, with a dipole correction. Its k-mesh is 2×2 shifted for structures and 3×3 shifted for energies, which are extrapolated from a Gaussian smearing of 0.2 eV. Each energy had a search for lower electronic states. rev-vdW-DF2's also tested for a magnet, and the other methods have spin only where it found one. In a bond or a structure the slab's atoms are marked (s) and the layer's (l), and z is from the slab's highest atom under the layer alone. Atoms count as bonded within 1.22 times the sum of their covalent radii plus 0.1 Å, and hollows of different stacking aren't told apart. Wavenumbers are with the slab held still, so by the reduced mass the stretch of a bond to one of its atoms is too low, by up to about half where that atom is much the lighter. The layer is held still too, so the stretch of a heavy atom's bond to one of its light atoms can be several times too low. The layer's copies are spectators, and whatever the equation names is added to them. Every structure has that same count, which stay whole on the slab but are arranged anew, and its energy is taken against the layer alone, as its own search arranged it, which needn't be the lowest way. What is added can squeeze the spectators into the rest of a small cell, which can cost more than on a wide face at this coverage. Only a metal atom that is added, bare or in a complex, may bond to spectators, and not if one of its ligands is their like. Any other bond to one counts as another species, and so as another step. Whether such a layer would form, or last at a process's temperature, isn't tested here.", "the_layer_alone_in_rev-vdW-DF2": {"copies_by_their_bonds": {"C to 4 Al and 1 Ti": 6, "C to 3 Al and 1 Ti": 4, "C to 4 Al and 2 Ti": 3, "C to 5 Al and 1 Ti": 2}, "copies_under_a_slab_atom": 9, "it_rebuilds_the_face": "It moves atoms of the slab by up to about 1.7 Å."}, "known_errors": ["Against 9 binding energies of H, O and small molecules on Ru, Rh and Ir, derived from measurements, the mean absolute error was 0.33 eV (29% of the mean size) in rev-vdW-DF2, 0.49 (43%) in r²SCAN+rVV10, 0.33 (29%) in optB88-vdW and 0.29 (25%) in RPBE. In rev-vdW-DF2, all of them were too strong. RPBE's error is mostly that of NH₃ and two alkanes, which it binds too weakly or not at all. In rev-vdW-DF2, 7 differences between them of over 0.2 eV (0.61 on average) were 25% off, and 100% had the right sign. So rev-vdW-DF2 missed our pass mark (0.2 eV and 25%, with differences under 50% off and 85% right in sign). Trends between faces are barely tested. No measured case had a halogen, a precursor or a large ligand, or was on Mo or a compound.", "In all 26 whole reactions that were checked against tabulated enthalpies (of metal halides, carbonyls and RuO₄), all four methods put the way from the gaseous precursor to the film too far uphill, by a mean 1.6 to 1.9 eV a molecule (47% to 57% of the mean size). Their spread doesn't show this error, and how it's shared among the steps is unknown.", "That check is of clean faces. Among spectators only two values were checked, water's binding among O on Ru and CO's barrier to burning among O on Rh (with 0.44 of a layer, against the measured 0.5), and the mean absolute error was 0.18 eV (20% of the mean size) in rev-vdW-DF2, 0.33 (37%) in r²SCAN+rVV10, 0.18 (21%) in optB88-vdW and 0.27 (30%) in RPBE. These are too few for a pass.", "A lower arrangement may exist. A fragment that is no step's reactant has seldom had such a start.", "Of 161 random states and tops on covered faces, a search twice as long from another seed found one lower by over 0.1 eV for 29 (18%), by 1.12 eV at most, and only a higher one for 25. It found one for 1 of the 2 that had none.", "In 14 random cases with no spin in the narrower cells, VASP's r²SCAN+rVV10 gave the saddles' heights over their two ends within 0.008 eV of this program's on average (1.0% of their mean size), and 0.04 eV at worst."], "search": "The learned potential PET-MAD relaxed 124 starts, and then 64 changes to the lowest. Some were set aside, as two spectators came within bonding distance (58 starts); it broke up (5 starts). Another learned potential relaxed the lowest again. DFT relaxed 5 of the proposed structures.", "reaction": "Ti(solid) + HF(g) → TiF* + 0.5 H2(g)", "its_energy_eV": {"covered": {"rev-vdW-DF2": -3.76, "r²SCAN+rVV10": -4.13, "optB88-vdW": -3.96, "RPBE": -3.83, "range": "0.37 eV, 9% of their mean size (0.37 eV without RPBE)", "signs": "agree"}, "clean": {"rev-vdW-DF2": -1.55, "r²SCAN+rVV10": -1.92, "optB88-vdW": -1.63, "RPBE": -1.61}}, "rise_from_the_clean_face_eV": {"rev-vdW-DF2": -2.2, "r²SCAN+rVV10": -2.21, "optB88-vdW": -2.33, "RPBE": -2.21, "range": "0.13 eV, 6% of their mean size (0.13 eV without RPBE)", "signs": "agree"}, "in_rev-vdW-DF2": {"bonded": "Ti to 5 Al and 1 Ti; F to 1 Al; Ti to a spectator's C (×2)", "bonded_on_the_clean_face": "Ti to 5 Al", "bonds_to_the_slab_Å": {"Ti1–Al(s)": [2.6, 2.61, 2.64, 2.88, 3.02], "Ti1–Ti(s)": [3.18], "F2–Al(s)": [1.78]}, "own_bonds_Å": {"Ti1–F2": 2.09}, "bader_charge_e": 0.41, "bader_charges_e": {"Ti1": 1.29, "F2": -0.87}, "work_function_eV": {"the_layer_alone": 4.18, "with_it": 4.19}, "to_the_nearest_spectators_Å": ["Ti1–C(l) 1.97", "Ti1–C(l) 2.12", "F2–C(l) 3.41"], "structure_Å": "Ti1 0.00 0.00 0.26; F2 -0.26 1.53 1.66; Ti(s) -2.16 -0.25 -2.05; Al(s) 0.48 -0.23 -2.28; Al(s) -0.14 2.63 0.27; Al(s) 1.33 -2.45 -0.46; Al(s) 2.35 1.59 -0.76; Al(s) -1.31 -2.22 -0.16; C(l) 1.68 -0.39 -0.69; C(l) -0.78 1.34 -1.18; C(l) -0.12 4.45 -0.09"}, "notes_on_the_results": {"doubts": ["TiF*, with the layer, moves an atom of the slab by about 1.78 Å, so it doesn't simply lie on the face as that was cut."]}, "run_times": ["a search for a fragment's layers with the learned potential PET-MAD (108 atoms): 3,898 s on 16 vCPUs (AMD EPYC).", "anneals by molecular dynamics, and relaxations with a learned potential, and not DFT (99 atoms): 114 s on one shared H100.", "relaxations with a learned potential, and not DFT, 2 runs (99 to 101 atoms): 2 s each on one shared H100.", "rev-vdW-DF2 relaxation of a slab in our DFT code, 10 runs (99 to 101 atoms): 62 to 173 s each on 16 vCPUs (AMD EPYC).", "rev-vdW-DF2 single point on a slab in our DFT code, with a search for lower electronic states, 4 runs (99 to 101 atoms): 22 to 460 s each on 16 vCPUs (AMD EPYC, Intel Xeon).", "a search for a fragment's poses with the learned potential PET-MAD (86 atoms): 109 s on 16 vCPUs (AMD EPYC).", "a search for a fragment's poses among spectators with the learned potential PET-MAD (101 atoms): 971 s on 16 vCPUs (AMD EPYC).", "r²SCAN+rVV10 single point on a slab in our DFT code, with a search for lower electronic states, 2 runs (99 to 101 atoms): 135 to 268 s each on 16 vCPUs (AMD EPYC, Intel Xeon).", "optB88-vdW single point on a slab in our DFT code, with a search for lower electronic states, 2 runs (99 to 101 atoms): 38 to 91 s each on 16 vCPUs (AMD EPYC, Intel Xeon).", "RPBE single point on a slab in our DFT code, with a search for lower electronic states, 2 runs (99 to 101 atoms): 60 to 88 s each on 16 vCPUs (Intel Xeon).", "rev-vdW-DF2 force constants of an adsorbate by finite differences in our DFT code (101 atoms): 211 s on 16 vCPUs (AMD EPYC)."]}